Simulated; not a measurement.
{"formula": "MgAl6O10", "space_group": "Cm", "property": "Bader charges", "method": {"name": "r²SCAN, with Bader's analysis of the density", "program": "our DFT code", "known_error": "In our tests on over 100 crystals, our DFT code's and VASP's mean charges of an element differed by 0.01 e in the median, and by about 0.3 e at most, in perchlorates, where our DFT code's match a calculation with all the electrons."}, "notes": ["Sites are numbered by element in the order of the structure's list, and are given only where an element's atoms differ by 0.05 e or more.", "A Bader charge is not an oxidation state: in a salt it's usually smaller, and in an alloy it also counts how the atoms share the space.", "Our own script averages the atoms' charges, and gives any maximum of the density on a bond between two like atoms of a non-metal or metalloid to those atoms.", "The remaining notes are on the crystal's structure and ground state.", "The gap in r²SCAN is typically 20 to 30% too narrow, by our tests."], "caution": "The crystal's structure or ground state is in some doubt; see the notes after the results.", "values": {"mean_charges_e": {"Mg": 1.75, "Al": 2.58, "O": -1.72}, "charges_of_unlike_sites_e": {"O1": -1.72, "O2": -1.69, "O3": -1.74, "O4": -1.73, "O5": -1.74, "O6": -1.72, "O7": -1.74, "O8": -1.71, "O9": -1.73, "O10": -1.74, "O11": -1.73, "O12": -1.74, "O13": -1.71, "O14": -1.73, "O15": -1.7, "O16": -1.74, "O17": -1.73, "O18": -1.75, "O19": -1.73, "O20": -1.73, "O21": -1.74, "O22": -1.7, "O23": -1.71, "O24": -1.72, "O25": -1.73, "O26": -1.73, "O27": -1.71, "O28": -1.72, "O29": -1.73, "O30": -1.71}, "mean_basin_volumes_Å3": {"Mg": 4.9, "Al": 3.3, "O": 13.4}}, "structure": {"cell": {"a": 9.771, "b": 5.671, "c": 23.144, "beta": 98.2}, "sites": [["Mg", "2a", 0.002, 0, -0.0005], ["Mg", "2a", 0.0589, 0, 0.1564], ["Mg", "2a", 0.2465, 0, 0.7381], ["Mg", "2a", 0.6519, 0, 0.9483], ["Al", "2a", 0.1119, 0, 0.3705], ["Al", "2a", 0.1279, 0, 0.8706], ["Al", "2a", 0.1983, 0, 0.5992], ["Al", "2a", 0.327, 0, 0.9741], ["Al", "2a", 0.3267, 0, 0.4762], ["Al", "2a", 0.3969, 0, 0.2016], ["Al", "2a", 0.4546, 0, 0.3493], ["Al", "2a", 0.5302, 0, 0.0753], ["Al", "2a", 0.5982, 0, 0.7932], ["Al", "2a", 0.7201, 0, 0.6651], ["Al", "2a", 0.7368, 0, 0.1772], ["Al", "2a", 0.792, 0, 0.3972], ["Al", "2a", 0.8458, 0, 0.5413], ["Al", "2a", 0.922, 0, 0.7653], ["Al", "4b", 0.0717, 0.2561, 0.4767], ["Al", "4b", 0.176, 0.2486, 0.2755], ["Al", "4b", 0.2774, 0.2524, 0.0753], ["Al", "4b", 0.3735, 0.2454, 0.8706], ["Al", "4b", 0.4713, 0.2489, 0.6652], ["O", "2a", 0.0511, 0, 0.7164], ["O", "2a", 0.0917, 0, 0.2377], ["O", "2a", 0.1705, 0, 0.5205], ["O", "2a", 0.1967, 0, 0.025], ["O", "2a", 0.2706, 0, 0.3276], ["O", "2a", 0.2765, 0, 0.8258], ["O", "2a", 0.3768, 0, 0.1197], ["O", "2a", 0.375, 0, 0.6289], ["O", "2a", 0.4572, 0, 0.917], ["O", "2a", 0.4744, 0, 0.43], ["O", "2a", 0.5716, 0, 0.7161], ["O", "2a", 0.5837, 0, 0.2246], ["O", "2a", 0.6683, 0, 0.5169], ["O", "2a", 0.6812, 0, 0.0302], ["O", "2a", 0.7631, 0, 0.3213], ["O", "2a", 0.7832, 0, 0.8205], ["O", "2a", 0.8628, 0, 0.1202], ["O", "2a", 0.8729, 0, 0.6212], ["O", "2a", 0.9713, 0, 0.9097], ["O", "2a", 0.9821, 0, 0.4258], ["O", "4b", 0.0199, 0.2365, 0.8204], ["O", "4b", 0.0418, 0.2526, 0.3294], ["O", "4b", 0.1255, 0.2498, 0.6287], ["O", "4b", 0.1338, 0.2749, 0.1193], ["O", "4b", 0.2174, 0.23, 0.4275], ["O", "4b", 0.2326, 0.2238, 0.9171], ["O", "4b", 0.3094, 0.2512, 0.2208], ["O", "4b", 0.3323, 0.2821, 0.7165], ["O", "4b", 0.4183, 0.2208, 0.0248], ["O", "4b", 0.4215, 0.2467, 0.5168]], "relaxed_in": "r²SCAN", "starting_structure": "a calculated one from the Materials Project"}, "ground_state": {"method": "r²SCAN", "program": "our DFT code", "energy_above_hull_meV_per_atom": 49, "magnetic_order": "none"}, "notes_on_the_results": {"notes": ["The remaining notes are on the crystal's structure and ground state.", "Another structure of this formula, one from the Materials Project in space group Cm too but with its atoms arranged differently, lies 11 meV per atom below the crystal."]}, "run_times": {"this_property": ["Our DFT code, r²SCAN single point with Bader charges (68 atoms, 64 k-points): 42 s on 16 vCPUs (AMD EPYC)."]}}